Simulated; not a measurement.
{"step": "CuO(iPr-amd)* → CuO* + iPr-amd*", "abbreviations": {"iPr-amd": "N,N'-diisopropylacetamidinate, C8H17N2"}, "face": "Cu(111)", "about": "Part of a network of reactions for the thermal atomic layer deposition of Cu on itself. The slab was cut from the crystal at rev-vdW-DF2's lattice (a = 3.608 Å), and is 6.2 Å thick, with its lowest 50% of atoms held. In rev-vdW-DF2's tests of this slab with Cl, CO and an adatom, a finer k-mesh than the energies' moved an energy of adsorption by up to 0.02 eV (1.4%), a wider cell (where the site was the same) by 0.03 eV (2.2%), and more held layers by 0.04 eV (3.0%), where the percentages are of those energies' mean size.", "method": "Plane-wave PAW DFT in our DFT code. rev-vdW-DF2 made the structures and vibrations, from starts that learned potentials proposed, and r²SCAN+rVV10, optB88-vdW and RPBE are single points on those structures. optB88-vdW is close kin to rev-vdW-DF2, so their agreement shows little, and RPBE has no dispersion, so it binds large fragments too weakly. A star marks what is adsorbed. Each fragment is alone in its cell on a clean face, where a film that grows is crowded and rough. Energies are electronic, with no zero-point energy unless they say so. The slab is Cu100, with its lowest 50 atoms held, in a cell of 1.41 nm² by 25 Å, with a dipole correction. Its k-mesh is 2×2 shifted for structures and 3×3 shifted for energies, which are extrapolated from a Gaussian smearing of 0.2 eV. Each energy had a search for lower electronic states. rev-vdW-DF2's also tested for a magnet, and the other methods have spin only where it found one. Wavenumbers are with the slab held still, so by the reduced mass the stretch of a bond to one of its atoms is too low, by up to about half where that atom is much the lighter. Reactants and products are each at their lowest found, and apart, from runs that aren't among those timed here. Atoms count as bonded within 1.22 times the sum of their covalent radii plus 0.1 Å, and hollows of different stacking aren't told apart.", "search": "The learned potential PET-MAD began 32 scans, and refined the lowest, which it also tried at 24 other places. Another learned potential climbed from 32 copies of the lowest tops. DFT tried 4 of the lowest paths, and a lower one may exist. Moves between sites and conformers are taken to be faster than the step. One calculator jumped between all these structures, which is the likely cause of any warning on its trajectory's energy.", "known_errors": ["Against 15 barriers of small molecules on Ru, Rh, Ir and NiAl, derived from measurements (three are those of functionals that match molecular beams, one of them RPBE), the mean absolute error was 0.41 eV (46% of the mean size) in rev-vdW-DF2, 0.50 (55%) in r²SCAN+rVV10, 0.35 (39%) in optB88-vdW and 0.16 (18%) in RPBE. On average rev-vdW-DF2 put the 7 from the gas 0.56 eV (77%) too low, the 5 splittings on the surface 0.29 eV (31%) too low and the 3 recombinations 0.28 eV (22%) too high. In rev-vdW-DF2, 29 differences between them of over 0.2 eV (0.87 on average) were 58% off, and 86% had the right sign. So rev-vdW-DF2 missed our pass mark (0.2 eV and 25%, with differences under 50% off and 85% right in sign). RPBE met it. Trends between faces are barely tested. No measured case had a halogen, a precursor or a large ligand, or was on Mo or a silicide.", "In all 26 whole reactions that were checked against tabulated enthalpies (of metal halides, carbonyls and RuO₄), all four methods put the way from the gaseous precursor to the film too far uphill, by a mean 1.6 to 1.9 eV a molecule (47% to 57% of the mean size). Their spread doesn't show this error, and how it's shared among the steps is unknown.", "A random 162 steps were searched again on PET-MAD alone, about three times as hard and from another seed. In rev-vdW-DF2 its top was over 0.1 eV lower (about 14% of a typical barrier) in 24, and that much higher in 11. Only 10 of the lower ones were converged saddles that lead to the products, and those were at most 0.5 eV lower.", "As a test of the program alone, VASP made r²SCAN+rVV10 single points on the same structures for 1099 steps of smaller fragments without spin. Its barriers differed from our DFT code's by a mean 0.004 eV (0.6% of their mean size), and by at most 0.03."], "outcome": "The top is a saddle that was converged on DFT's forces, with a negative curvature along its mode. DFT relaxations from its two sides gave the structures before and after it. Those could stop at 0.05 eV/Å, so either may be a shelf and no true minimum.", "top_above_the_reactants_eV": {"rev-vdW-DF2": 0.88, "r²SCAN+rVV10": 0.87, "optB88-vdW": 0.9, "RPBE": 1.12, "range": "0.25 eV, 27% of their mean size (0.03 eV without RPBE)"}, "reaction_energy_eV": {"rev-vdW-DF2": 0.77, "r²SCAN+rVV10": 0.83, "optB88-vdW": 0.8, "RPBE": 0.79, "range": "0.06 eV, 8% of their mean size (0.06 eV without RPBE)", "signs": "agree"}, "rates": {"about": "By transition-state theory, at kT/h over the highest in free energy of the top and the two sides, with no tunnelling, diffusion or count of equivalent paths. Where two fragments meet, a constant is per site, and is to be multiplied by both coverages. The adsorbate's atoms vibrate harmonically on a rigid slab, with imaginary modes and those under 50 cm⁻¹ raised to that, which understates the entropy of what is loosely bound.", "°C": [200, 300, 400], "forward": {"rev-vdW-DF2_zero_point_change_to_the_top_eV": -0.05, "rev-vdW-DF2_prefactor_over_the_top_at_300_°C_per_s": "2.9e+12", "log10_rate_constant_per_s": {"rev-vdW-DF2": [3.6, 5.2, 6.3], "r²SCAN+rVV10": [3.7, 5.3, 6.4], "optB88-vdW": [3.4, 5.0, 6.1], "RPBE": [1.0, 3.0, 4.5], "range": [2.7, 2.3, 1.9], "range_without_RPBE": [0.3, 0.3, 0.3]}}, "backward": {"rev-vdW-DF2_zero_point_change_to_the_top_eV": -0.03, "rev-vdW-DF2_prefactor_over_the_top_at_300_°C_per_s": "8.5e+11", "log10_rate_constant_per_s": {"rev-vdW-DF2": [11.1, 11.2, 11.3], "r²SCAN+rVV10": [11.8, 11.8, 11.8], "optB88-vdW": [11.1, 11.3, 11.3], "RPBE": [8.7, 9.3, 9.6], "range": [3.1, 2.5, 2.2], "range_without_RPBE": [0.7, 0.6, 0.5]}}}, "in_rev-vdW-DF2": {"apart": {"CuO(iPr-amd)*": "Cu to 3 Cu; N to 1 Cu; O to 3 Cu", "CuO*": "Cu to 3 Cu; O to 3 Cu", "iPr-amd*": "N to 1 Cu (×2)"}, "along_the_path": {"before": {"eV_against_the_top_on_the_structures_mesh": -0.59, "parting_Cu1–N18_Å": 1.93, "bonded": "Cu to 3 Cu; N to 1 Cu (×2); O to 3 Cu"}, "top": {"eV_against_the_top_on_the_structures_mesh": 0.0, "parting_Cu1–N18_Å": 3.08, "bonded": "Cu to 3 Cu; N to 1 Cu (×2); O to 3 Cu"}, "after": {"eV_against_the_top_on_the_structures_mesh": -0.01, "parting_Cu1–N18_Å": 3.48, "bonded": "Cu to 3 Cu; N to 1 Cu (×2); O to 3 Cu"}}, "at_the_top": {"bonds_to_the_slab_Å": {"Cu1–Cu(s)": [2.37, 2.42, 2.73], "N7–Cu(s)": [2.02], "N18–Cu(s)": [1.99], "O29–Cu(s)": [1.98, 1.99, 2.04]}, "own_bonds_Å": {"C2–C6": 1.52, "C6–N7": 1.34, "N7–C8": 1.48, "C8–C10": 1.52, "C8–C14": 1.53, "C6–N18": 1.34, "N18–C19": 1.48, "C19–C21": 1.53, "C19–C25": 1.53, "Cu1–O29": 1.9}, "bader_charge_e": -1.05, "bader_charges_e": {"Cu1": 0.41, "C2": 0.02, "C6": 1.01, "N7": -1.08, "C8": 0.35, "C10": 0.01, "C14": 0.01, "N18": -1.1, "C19": 0.34, "C21": 0.01, "C25": 0.02, "O29": -1.01}, "work_function_eV": {"clean": 5.04, "with_it": 3.87}, "d_band_centre_of_the_bonded_atoms_when_clean_eV": -2.45, "largest_move_of_a_slab_atom_Å": 0.31, "wavenumbers_cm-1": "6 46 47 64 69 75 106 119 144 151 155 159 166 192 220 242 250 254 273 303 334 349 351 400 423 432 435 466 498 501 577 675 764 805 855 872 879 905 918 925 986 1003 1023 1079 1106 1111 1117 1140 1160 1266 1279 1291 1319 1329 1337 1345 1347 1359 1380 1381 1388 1407 1412 1414 1417 1424 1435 1439 1468 1473 2611 2691 2797 2818 2922 2953 2955 2957 2964 2988 2996 3005 3006 3012 3018 3041 3143", "structure_Å": "Cu1 0.00 0.00 1.88; C2 1.84 2.83 4.41; H3 2.45 2.00 4.76; H4 0.82 2.70 4.82; H5 2.26 3.75 4.83; C6 1.80 2.91 2.89; N7 1.18 3.95 2.30; C8 0.39 4.84 3.18; H9 0.70 4.69 4.22; C10 0.63 6.32 2.91; H11 0.19 6.93 3.72; H12 1.70 6.55 2.84; H13 0.14 6.66 1.98; C14 -1.10 4.48 3.12; H15 -1.27 3.41 3.31; H16 -1.67 5.08 3.85; H17 -1.52 4.71 2.12; N18 2.38 1.95 2.16; C19 3.13 0.83 2.76; H20 3.47 0.24 1.88; C21 2.30 -0.18 3.55; H22 2.91 -1.05 3.84; H23 1.51 -0.62 2.87; H24 1.79 0.21 4.44; C25 4.45 1.23 3.43; H26 5.07 0.34 3.61; H27 4.34 1.77 4.39; H28 5.02 1.89 2.75; O29 -1.36 1.22 1.35; Cu(s) -1.48 -0.30 -0.01; Cu(s) 1.23 -0.27 -0.12; Cu(s) -0.11 2.01 0.04; Cu(s) 1.17 4.22 0.31; Cu(s) 2.47 1.99 0.17; Cu(s) -2.73 2.00 0.13"}}, "notes": ["Whatever has over nine atoms other than H is in a wider cell than the rest. Each energy is taken against its own cell's clean slab."], "doubts": ["Some of these results are doubtful; see the notes after them."], "notes_on_the_results": {"doubts": ["On a rigid slab the saddle has no imaginary mode, so its lowest one is left out of the rates."]}, "run_times": ["a search for a fragment's poses with the learned potential PET-MAD (129 atoms): 2,797 s on 16 vCPUs (Intel Xeon).", "a search for a step's saddles with the learned potential PET-MAD (129 atoms): 3,238 s on 16 vCPUs (AMD EPYC).", "rev-vdW-DF2 search for a saddle and its ends in our DFT code, with the learned potential PET-MAD choosing the steps, 2 runs (129 atoms): 764 to 5,911 s each on 16 vCPUs (AMD EPYC, Intel Xeon).", "rev-vdW-DF2 relaxation of a slab in our DFT code (100 atoms): 52 s on 16 vCPUs (AMD EPYC).", "rev-vdW-DF2 single point on a slab in our DFT code, with a search for lower electronic states, 2 runs (100 atoms): 39 to 812 s each on 16 vCPUs (AMD EPYC, Intel Xeon).", "r²SCAN+rVV10 single point on a slab in our DFT code, with a search for lower electronic states, 2 runs (100 to 129 atoms): 264 to 772 s each on 16 vCPUs (AMD EPYC, Intel Xeon).", "optB88-vdW single point on a slab in our DFT code, with a search for lower electronic states, 2 runs (100 to 129 atoms): 141 to 194 s each on 16 vCPUs (AMD EPYC, Intel Xeon).", "RPBE single point on a slab in our DFT code, with a search for lower electronic states, 2 runs (100 to 129 atoms): 118 to 127 s each on 16 vCPUs (Intel Xeon).", "searches for saddles and their ends with a learned potential, and not DFT (129 atoms): 26 s on one shared H100.", "a run of our DFT code that needed more memory (129 atoms): 547 s on 16 vCPUs (AMD EPYC).", "rev-vdW-DF2 single point on a slab in our DFT code, with a search for lower electronic states (129 atoms): 500 s on 32 vCPUs (AMD EPYC).", "rev-vdW-DF2 force constants of an adsorbate by finite differences in our DFT code, 5 runs (129 atoms): 1,009 to 2,588 s each on 16 vCPUs (AMD EPYC, Intel Xeon)."]}